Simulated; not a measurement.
{"formula": "Sr2Cu3AuAs4", "space_group": "P-4m2", "property": "electric field gradients and quadrupole couplings", "method": {"name": "r²SCAN", "program": "dft", "known_error": "These runs use's own PAW data, which differ from the ground state's."}, "notes": ["The gradients are for atoms at rest. Vzz is the tensor's principal value of largest size. A coupling is the size of eQVzz/h, for the isotope's tabulated quadrupole moment Q (Stone, IAEA, INDC(NDS)-0833, 2021). A site's number counts its element's sites in the structure's order.", "Spin–orbit coupling is left out, which can move the gradients at and beside Au. In our tests it moved some heavy elements' by next to nothing, and Bi's in Bi₂Se₃ by over half."], "caution": "Some of these results are doubtful; see the notes after them.", "values": {"sites": {"Sr": {"Vzz_1e21_V_per_m2": 0.52, "asymmetry": 0.31, "isotope": "87Sr", "quadrupole_coupling_size_MHz": 3.84, "highest_NQR_line_MHz": 0.635}, "Cu1": {"Vzz_1e21_V_per_m2": 0.7, "asymmetry": 0.0, "isotope": "63Cu", "quadrupole_coupling_size_MHz": 3.73, "highest_NQR_line_MHz": 1.86}, "Cu2": {"Vzz_1e21_V_per_m2": -2.05, "asymmetry": 0.1, "isotope": "63Cu", "quadrupole_coupling_size_MHz": 10.9, "highest_NQR_line_MHz": 5.46}, "Au": {"Vzz_1e21_V_per_m2": -0.67, "asymmetry": 0.0, "Vzz_axis": "along c", "isotope": "197Au", "quadrupole_coupling_size_MHz": 8.89, "highest_NQR_line_MHz": 4.45}, "As1": {"Vzz_1e21_V_per_m2": -19.2, "asymmetry": 0.0, "isotope": "75As", "quadrupole_coupling_size_MHz": 144, "highest_NQR_line_MHz": 72.2}, "As2": {"Vzz_1e21_V_per_m2": -19.6, "asymmetry": 0.0, "isotope": "75As", "quadrupole_coupling_size_MHz": 147, "highest_NQR_line_MHz": 73.7}, "As3": {"Vzz_1e21_V_per_m2": 4.95, "asymmetry": 0.72, "isotope": "75As", "quadrupole_coupling_size_MHz": 37.2, "highest_NQR_line_MHz": 20.2}}}, "structure": {"cell": {"a": 4.377, "c": 10.149}, "sites": [["Sr", "2g", 0, 0.5, 0.2514], ["Cu", "1a", 0, 0, 0], ["Cu", "2g", 0, 0.5, 0.6184], ["Au", "1b", 0.5, 0.5, 0], ["As", "1c", 0.5, 0.5, 0.5], ["As", "1d", 0, 0, 0.5], ["As", "2g", 0, 0.5, 0.858]], "relaxed_in": "r²SCAN", "starting_structure": "a calculated one from the Alexandria database"}, "ground_state": {"method": "r²SCAN", "program": "dft", "energy_above_hull_meV_per_atom": 36, "magnetic_order": "none"}, "notes_on_the_results": {"notes": ["At Au, a coarser mesh of k-points changes the gradient by 6%.", "By Löwdin's projections in the DFT code, Au's d orbitals hold 9.65 electrons, and dxy + dx²−y² − (dxz + dyz)/2 − dz² is +0.03, with z along the axis of Vzz. These counts move charge from anions to cations, so they compare only between sites with like neighbours, and to about 0.03 electron. A positive imbalance makes Vzz more positive, but uneven p orbitals, which aren't counted, often outweigh it.", "The gradient at Au is less sure than the known error says. Those of linear gold(I) were 11 to 38% too small, and those of square-planar gold(III) up to 1.9 mm/s off, most of all where the measured one is near zero.", "At Sr, Cu1, Cu2, As1, As2 and As3, a coarser mesh of k-points may change the gradient by up to a quarter, or by 0.04 × 10²¹ V/m² where it is small."]}, "run_times": {"this_property": ["r²SCAN single point with electric field gradients (10 atoms, 2,028 k-points): 4.8 min on 4 vCPUs (Intel Xeon).", "r²SCAN single point with electric field gradients on a coarser k-mesh as a check (10 atoms, 968 k-points): 84 s on 4 vCPUs (Intel Xeon).", "r²SCAN single point (10 atoms, 432 k-points): 45 s on 4 vCPUs (AMD EPYC).", "Together these used 28 vCPU-minutes."]}}